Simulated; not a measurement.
{"formula": "Ca6SnO8", "space_group": "Fm-3m", "property": "self-trapping of a carrier as a small polaron", "of": {"carrier": "electron"}, "method": {"name": "r²SCAN supercell at one k-point, searched from several distortions in PBEsol, with the carrier's self-interaction avoided by taking its energy from an orbital of the distorted, neutral cell and its forces from a run with a twentieth of it", "program": "VASP 6.6.1, with our DFT code for the permittivities", "known_error": "In 34 cases in oxides and halides, of which only three were free holes, it agreed with measurement on whether a carrier traps itself."}, "notes": ["A starting distortion around a single atom was calculated for Ca, and for no other element.", "The values leave out spin–orbit coupling.", "The remaining notes are on the crystal's structure and ground state.", "The gap in r²SCAN is typically 20 to 30% too narrow, by our tests."], "values": {"trapping_energy_eV": 0.0}, "structure": {"cell": {"a": 9.521}, "sites": [["Ca", "24d", 0, 0.25, 0.25], ["Sn", "4a", 0, 0, 0], ["O", "8c", 0.25, 0.25, 0.25], ["O", "24e", 0.2208, 0, 0]], "relaxed_in": "r²SCAN", "starting_structure": "a calculated one, made by putting other elements into a structure from the Materials Project or the Crystallography Open Database and relaxing it with the learned potential PET-OMat"}, "ground_state": {"method": "r²SCAN", "program": "our DFT code", "energy_above_hull_meV_per_atom": 14, "magnetic_order": "none"}, "notes_on_the_results": {"notes": ["The supercell has 60 atoms, and its images lie 9.5 Å apart. In that cell, at one mean-value k-point, away from Γ, VASP relaxed two starting distortions with PBEsol, in which none bound the electron, and then the likeliest of them with r²SCAN. In r²SCAN, at that k-point, the undistorted cell's lowest empty orbital is 41% on Sn, 36% on O and 23% on Ca, counting only what lies within spheres about the atoms, which would miss much of it if it is s-like.", "No self-trapped electron was found. From the likeliest starting structure it spread too far to count as localised in both functionals, even when the forces that it exerts on the atoms were artificially increased. So the trapping energy is given as 0. A large polaron, wider than the cell, isn't ruled out."]}, "run_times": {"this_property": ["Our DFT code, r²SCAN single point (15 atoms, 4×4×4 k-mesh): 5 s on 4 vCPUs (Intel Xeon).", "Our DFT code, r²SCAN DFPT Γ-point phonons, permittivity and Born charges with their ground state (15 atoms, 4×4×4 k-mesh, further k-points of its own for the field's response): 35 s on 16 vCPUs (Intel Xeon)."]}}